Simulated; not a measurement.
{"formula": "InGa2AlO6", "space_group": "C2/c", "property": "surface energy and band edges", "of": {"face": "(0 0 1)", "termination": "O, with 2 O at 0.29 Å beneath it as cut"}, "method": {"name": "r²SCAN on a slab, with HSE06 for the band edges that are marked so", "program": "dft", "known_error": "In our tests on ten faces, ionisation energies were on average 0.4 eV off in HSE06 and 0.8 in r²SCAN, and up to 1.1 and 1.7 too low (MgO), and seven faces' affinities 0.3 and 0.4 eV off on average, and up to 0.9 and 1.2; the surface energy is untested."}, "notes": ["The cut parts groups that share a corner in the crystal, and leaves the bridging O on only one of them. Such a face may bond again in a way that wasn't found, and lie much lower.", "The band edges are the crystal's own, and leave out the face's states in the gap.", "The cut breaks 4.7 Al–O (1.86 Å), 4.7 Ga–O (1.87 Å) and 4.7 In–O (2.18 Å) bonds per nm², for the two new faces together.", "The slab is bare and stoichiometric. A learned potential (PET-OMat) chose its cut and starting positions, from which r²SCAN relaxed it, with its middle held. A reconstruction may have been missed.", "The remaining notes are on the crystal's structure and ground state.", "The gap in r²SCAN is typically 20 to 30% too narrow, by our tests."], "values": {"surface_energy_J_per_m2": 1.51, "ionisation_energy_eV": 7.4, "electron_affinity_eV": 4.65, "ionisation_energy_hse06_eV": 8.18, "electron_affinity_hse06_eV": 4.34, "gap_at_face_eV": 2.15, "filled_surface_states_above_valence_top_eV": 0.49, "empty_surface_states_below_conduction_bottom_eV": 0.1, "tensile_surface_stress_averaged_over_directions_N_per_m": 1.6, "outer_atoms_move_out_from_slab_middle_A": {"O": 0.06}}, "structure": {"cell": {"a": 9.428, "b": 8.991, "c": 5.25, "beta": 98.16}, "sites": [["In", "4e", 0, 0.0942, 0.25], ["Ga", "8f", 0.1839, 0.4078, 0.2956], ["Al", "4e", 0, 0.7224, 0.25], ["O", "8f", 0.1054, 0.2638, 0.0769], ["O", "8f", 0.1162, 0.102, 0.6391], ["O", "8f", 0.1315, 0.4135, 0.6269]], "relaxed_in": "r²SCAN", "starting_structure": "a calculated one from the Alexandria database", "slab": {"atoms": 60, "thickness_A": 15.6, "surface_cell": {"a": 6.51, "b": 6.51, "gamma": 92.7}}}, "ground_state": {"method": "r²SCAN", "program": "dft", "energy_above_hull_meV_per_atom": 38, "magnetic_order": "none"}, "run_times": {"this_property": ["The learned potential PET-OMat, first guess at the structure, which DFT may not use (20 atoms): 10 s on 4 vCPUs (Intel Xeon).", "The learned potential PET-OMat, screening and relaxations of candidate slabs, 4 runs: from 1.9 min (at most 128 atoms, 1 face) to 7.0 min (at most 128 atoms, 13 faces) on 16 vCPUs, summing to 15 min.", "r²SCAN relaxation in a fixed cell, 2 runs (cell with vacuum, 5 steps): 29 s (40 atoms, 12 k-points) and 2.0 min (60 atoms, 8 k-points) on 4 vCPUs.", "r²SCAN single point, 4 runs: from 14 s (20 atoms, 4×4×4 k-mesh) to 36 s (60 atoms, 12 k-points, cell with vacuum) on 4 vCPUs (Intel Xeon), summing to 99 s.", "r²SCAN relaxation in a fixed cell, 4 runs (cell with vacuum): from 19 s (40 atoms, 9 k-points, 6 steps) to 94 s (100 atoms, 8 k-points, 6 steps) on 16 vCPUs (Intel Xeon), summing to 2.8 min.", "r²SCAN single point, 4 runs: from 12 s (20 atoms, 80 k-points) to 1.8 min (60 atoms, 16 k-points, cell with vacuum) on 4 vCPUs (Intel Xeon), summing to 3.1 min.", "r²SCAN single point, 4 runs (cell with vacuum): from 10 s (60 atoms, 6 k-points) to 43 s (100 atoms, 12 k-points) on 16 vCPUs (Intel Xeon), summing to 93 s.", "r²SCAN single point with band energies, 3 runs (cell with vacuum): from 41 s (60 atoms, 16 k-points, bands at 20 k-points) to 75 s (100 atoms, 12 k-points, bands at 22 k-points) on 16 vCPUs (Intel Xeon), summing to 2.9 min.", "r²SCAN single point with band energies, 2 runs (20 atoms, bands at 1 k-point): 8 s (32 k-points) and 22 s (54 k-points) on 4 vCPUs (Intel Xeon).", "HSE06 single point with band energies (20 atoms, 54 k-points, bands at 1 k-point): 28 s on 16 vCPUs (AMD EPYC).", "HSE06 single point, 3 runs (cell with vacuum): from 45 s (40 atoms, 4 k-points) to 74 s (60 atoms, 6 k-points) on 16 vCPUs (Intel Xeon), summing to 2.8 min.", "Together these used 7.2 vCPU-hours.", "These runs were for 3 cuts of its faces together."]}}